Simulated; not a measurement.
{"formula": "PmHTe", "space_group": "P-6m2", "property": "relaxed structure and formation energy", "method": {"name": "r²SCAN", "program": "our DFT code", "known_error": "On compounds of trivalent lanthanides with 4f in the core in our tests, it missed measured volumes by 1.5% and five formation enthalpies by 0.1 eV per atom on average. Its competing phases and elements may have used any of our builds. Put on one zero, their energies agreed within 0.13 meV per atom in nine of ten, but about one magnetic run in fifty ended in another state."}, "notes": ["A learned potential took the relaxation's first steps, and DFT finished it. No distortion of lower symmetry was looked for, except any that an order of spins or orbitals brings, so the crystal may be unstable against one.", "The values with spin–orbit coupling rest on a further run, with no atom moved. All the others leave it out. In our tests on six compounds, our DFT code and VASP differed by 0.01 eV per atom on average in the coupling's effect on the formation energy.", "The hull is built from a list of measured and predicted phases of these elements, in the same method. Most of those were relaxed by a learned potential and then loosely by DFT, which in a few left the potential's cell as it was.", "The density takes Pm's mass number as 145.", "The formation energy leaves out zero-point energy, which matters with so much hydrogen.", "The formation energy is relative to double hcp Pm, H₂ molecules and trigonal Te.", "Our list of phases has no other structure of this formula, so none was compared.", "Pm is calculated as trivalent, with its 4f electrons held in the core, so their moment and levels are left out. Its PAW file is pslibrary's, regenerated with an added f projector that was set by agreement with VASP.", "Holding 4f in the core leaves false steps in formation energy from one lanthanide to the next. The energy above the hull mostly cancels these steps. A frozen 4f shell overstates the lanthanides' contraction. In our r²SCAN tests against measured cells, insulators' volumes were typically 2% too large with Pr or Nd and 1 to 2% too small with Dy to Tm, against 0.5% too large with Y, La or Lu.", "Promethium has no stable isotope, so this crystal is radioactive.", "The gap in r²SCAN is typically 20 to 30% too narrow, by our tests.", "With spin–orbit coupling a gap in r²SCAN is usually too narrow, so it needn't be nearer the real one than the gap without.", "Its values with spin–orbit coupling are our DFT code's without it, plus the changes that VASP finds in r²SCAN, since our DFT code can't add it with our PAW files that hold 4f electrons in the core."], "values": {"formation_energy_eV_per_atom": -1.401, "energy_above_hull_meV_per_atom": 0, "band_gap_eV": 1.97, "gap_is_direct": true, "least_direct_gap_eV": 1.97, "density_g_per_cm3": 7.17, "volume_Å3_per_atom": 21.12, "magnetic_order_without_4f_moments": "none", "formation_energy_with_spin_orbit_eV_per_atom": -1.391, "band_gap_with_spin_orbit_eV": 1.8, "least_direct_gap_with_spin_orbit_eV": 1.8, "dimensions_of_bonding": 3, "is_polar": false, "nearest_neighbours_Å": {"Pm–H": 2.37, "Pm–Te": 3.21}, "neighbours": {"Pm": "3 H at 2.37 Å and 6 Te at 3.21 Å [PmH₃Te₆ tricapped trigonal prism]", "H": "3 Pm at 2.37 Å", "Te": "6 Pm at 3.21 Å"}, "lowest_mixture_of_other_formulas": [{"formula": "Pm2H4Te", "space_group": "R-3m", "share_of_atoms": 0.583, "formation_energy_eV_per_atom": -0.979, "structure_is_from": "Alexandria"}, {"formula": "Pm2Te3", "space_group": "Pnma", "share_of_atoms": 0.417, "formation_energy_eV_per_atom": -1.722, "structure_is_by_analogy": true}], "energy_above_that_mixture_meV_per_atom": -113}, "structure": {"cell": {"a": 4.113, "c": 4.324}, "sites": [["Pm", "1a", 0, 0, 0], ["H", "1c", "1/3", "2/3", 0], ["Te", "1f", "2/3", "1/3", 0.5]], "relaxed_in": "r²SCAN", "before_relaxation": {"source": "a calculated one from the Alexandria database", "space_group": "P-6m2", "cell": {"a": 4.106, "c": 4.311}, "sites": [["Pm", "1a", 0, 0, 0], ["H", "1c", "1/3", "2/3", 0], ["Te", "1f", "2/3", "1/3", 0.5]]}}, "notes_on_the_results": {"notes": ["Through its 3 H and 6 Te, Pm shares faces with 8 Pm, and corners with 12 Pm.", "The relaxed crystal is itself among the listed phases, one from Alexandria.", "No moments survive from a start with parallel spins.", "The band gap is direct, at A.", "In VASP's r²SCAN, the gap with spin–orbit coupling is 1.82 eV, against 1.99 eV without it. Its band edges weren't searched for again with spin–orbit coupling, so its gap with that may be too wide."]}, "run_times": {"relaxation_and_ground_state": ["The learned potential PET-OMat, first guess at the structure, which DFT may not use (3 atoms): 6 s on 4 vCPUs (AMD EPYC).", "Our DFT code, r²SCAN single point, 2 runs (3 atoms): 4 s (6×6×6 k-mesh, spin-polarised) and 4 s (9×9×9 k-mesh) on 4 vCPUs (AMD EPYC).", "Our DFT code, r²SCAN relaxation (3 atoms, 6×6×6 k-mesh, 5 steps): 3 s on 4 vCPUs (AMD EPYC).", "Our DFT code, r²SCAN single point with band energies, 2 runs (3 atoms, 6×6×6 k-mesh): 5 s (bands at 12 k-points) and 7 s (bands at 93 k-points) on 4 vCPUs (Intel Xeon)."]}}